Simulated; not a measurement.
{"formula": "Sc2Si2O7", "space_group": "C2/m", "property": "point defect", "of": {"defect": "Cl on O's site", "site": ["O", "2c", 0, 0, 0.5]}, "method": {"name": "r²SCAN supercell at one k-point, searched from several starting structures in PBEsol, relaxed in VASP, given its energies by single points in our DFT code, corrected for its size, and set against HSE06's band edges", "program": "VASP 6.6.1 for the supercells' structures, with our DFT code for their energies, our DFT code for the band edges and the permittivity, and pydefect 0.10.1 for the correction", "known_error": "Twenty donors' levels were 0.15 eV from measured ones on average, but the seven deeper than 0.1 eV were 0.4 off and the worst 1.4; formation energies were 0.5 eV off for Schottky and Frenkel pairs, nearly all in halides, and a like calculation of neutral oxygen vacancies was 0.8 eV off. All those tests but the oxygen vacancies' had VASP's energies for the supercells, and not our DFT code's. The cells weren't relaxed again in our DFT code, which would usually change the energies only slightly. A capture's relaxation and emission peak are more sensitive to that."}, "notes": ["Charges from +1 to −1 were calculated, in a supercell of 88 atoms whose images lie 10.2 Å apart. There, at one mean-value k-point, away from Γ, VASP relaxed nine defect structures with PBEsol, and then, with r²SCAN, the best at each charge that the defect held. A relaxation stops, often at its first step in the second functional, once it is predicted to gain under 4 meV more in the first or 8 meV in the second, and that gain is counted. One that runs out of steps may have up to 50 meV left. The size correction (after Kumagai and Oba) uses a static permittivity of 8.6 to 11.3 by axis. Of three sites it is on the one that is lowest at a charge of +1, by 0.31 and 1.04 eV in PBEsol. Its other charges were started only there, and on another site its levels may differ.", "The remaining notes are on the crystal's structure and ground state.", "The gap in r²SCAN is typically 20 to 30% too narrow, by our tests."], "caution": "Some of these results are doubtful; see the notes after them.", "structure": {"cell": {"a": 6.514, "b": 8.5, "c": 4.688, "beta": 102.81}, "sites": [["Sc", "4g", 0, 0.3097, 0], ["Si", "4i", 0.2239, 0, 0.408], ["O", "2c", 0, 0, 0.5], ["O", "4i", 0.3939, 0, 0.7204], ["O", "8j", 0.2359, 0.1575, 0.2131]], "relaxed_in": "r²SCAN", "starting_structure": "a measured one from the Crystallography Open Database"}, "values": {"host_band_gap_eV": 6.39, "stable_charges": [1, 0, -1], "transition_levels": [{"charges": "+1/0", "above_valence_band_eV": 5.5, "below_conduction_band_eV": 0.89, "kind": "electron localised at the defect"}, {"charges": "0/-1", "above_valence_band_eV": null, "below_conduction_band_eV": null}], "formation_energy_with_fermi_level_at_valence_band_top_eV": {"+1": -2.03, "0": 3.47, "-1": 9.61}, "formation_energy_with_fermi_level_in_mid_gap_eV": 1.17, "growth_for_these_energies": {"favours_the_defect": "most", "chemical_potentials_from_elements_at_0_K_eV": {"Cl": -2.24, "O": -4.53}, "in_equilibrium_with": ["elemental Si", "solid SiO₂ from the Materials Project", "solid ScCl₃ from the Materials Project"]}, "unpaired_electrons": {"+1": 0, "0": 1, "-1": 0}, "capture_of_a_carrier": {"charge_before": 0, "captures": "hole", "zero_phonon_line_eV": 5.5, "relaxation_energy_eV": 0.94, "mean_phonon_energy_meV": 81, "huang_rhys_factor": 11.6, "classical_barrier_to_nonradiative_capture_eV": 5.52, "emission_peak_if_radiative_eV": 4.56, "emission_width_at_300_K_eV": 0.68}}, "ground_state": {"method": "r²SCAN", "program": "our DFT code", "energy_above_hull_meV_per_atom": 0, "magnetic_order": "none"}, "notes_on_the_results": {"notes": ["Aligned by the mean electrostatic potential, HSE06's valence-band top lies 0.80 eV below r²SCAN's, and its conduction-band bottom 0.61 eV above r²SCAN's, whose gap is 4.98 eV with the supercell's settings. Unless it is said below, a deep level stays put while those edges move, so its depth changes by that edge's shift.", "The formation energies and levels are from single points in our DFT code with r²SCAN, at the same k-point, on the structures that VASP relaxed: the perfect cell's and the defect's at charges of +1, 0 and −1, and also as the trapped electron distorts it. The elements' energies are our DFT code's too, as the chemical potentials are. The structures, the spins, the orbitals that decide which states count and the relaxation that follows a capture are VASP's. So are r²SCAN's own gap and band edges above, and the energy by which the perfect crystal traps a carrier, which therefore compares only roughly with the energies here.", "At the level (+1/0) the electron is localised on a single Sc (one with 1 Cl and 6 O neighbours). Its energy is taken from the orbital that it fills, in the distorted cell with that orbital empty, since r²SCAN would spread it out, and moves with the conduction-band bottom from r²SCAN to HSE06. The level (0/−1) isn't settled, since if the localised electron comes out too deep, it comes out too near the conduction band. The crossing (+1/−1) doesn't depend on that, and lies 5.82 eV above the valence-band top.", "At a charge of +1, it has 2 Si at 2.31 Å and 4 O at 2.67 to 2.80 Å, where O had 2 Si at 1.61 Å and 4 O at 2.54 to 2.62 Å, and 2 Si atoms have moved 0.7 Å away from the defect's site. At a charge of −1, it has 2 Si at 2.30 to 2.39 Å, 4 O at 2.47 to 2.79 Å and 2 Sc at 2.52 to 2.97 Å, where O had 2 Si at 1.61 Å and 3 O at 2.54 to 2.62 Å, and lies 1.2 Å off the site. At a charge of 0 the defect has the localised electron. 88% of its orbital is on one Sc. The Sc's 6 bonds to O, of 2.09 to 2.23 Å, lengthen by between 0.08 and 0.12 Å, and its bond to Cl, of 3.39 Å, shortens by 0.05 Å.", "At a charge of 0 the defect can capture a hole from the valence-band top, which frees 5.50 eV. The atoms then move, by 1.7 amu^½ Å in mass-weighted distance, and give 0.94 eV to phonons, so the emission peaks at 4.56 eV. Of that relaxation, 0.33 eV is the correction for the cell's size, mostly for the ions' polarisation beyond it. The motion and its forces are only those within the cell. By the forces that set off that motion, the phonons' mean energy is 81 meV, and so the Huang–Rhys factor is 12. That makes the band 0.65 eV wide at half its height in the cold, and 0.68 eV at 300 K. The two states' parabolas cross 5.5 eV up, which is the classical barrier to capture without light. Any error in HSE06's gap passes into these energies. Stiff modes rule the phonons' mean energy, so the Huang–Rhys factor is a lower bound. The hole is taken from its band's edge, though by this method it first traps itself in this crystal, by 0.85 eV, which would lower the zero-phonon line by as much. In our tests in GaN, this method's emission peaks were 0.15 to 0.9 eV too low.", "At a charge of −1 the extra electrons spread widely from each of the search's usual starting structures that settled in PBEsol, whose conduction band lies too low. So two distorted starting structures were relaxed again at a k-point where that band lies 0.24 eV higher. The lowest structure that kept those electrons localised was relaxed in r²SCAN at the usual k-point, and kept them there too.", "By this method an electron also traps itself in the perfect crystal, by 0.48 eV, so no more than the rest of its depth binds it to the defect.", "These numbers aren't settled, and are only for information. Counted from the valence-band top, the runs put the level (0/−1) at 6.14 eV.", "Cl₂ and O₂ are taken as no richer than at 1000 K and 1 bar, and all else is at 0 K. With the Fermi level less than 2.03 eV above the valence-band top its energy is below zero, so it would form until it had pushed the Fermi level back.", "The charge 0 may not be stable, since its electron moves with a band edge that may lie far beyond HSE06's. Only the nearest neighbours are listed, so longer bonds may be left out. HSE06 often makes so wide a gap too narrow, by a few tenths of an eV or, in the widest, by over 2 eV, so levels may lie further from one edge or both than is given, and one just inside the true gap may be missed. The edges' error also passes into the formation energies of charged states, and of those with a shallow or localised carrier."]}, "run_times": {"this_property": ["Our DFT code, r²SCAN single point, 6 runs: from 6 s (11 atoms, 80 k-points) to 2.0 min (88 atoms, 1 k-point, spin-polarised) on 4 vCPUs, summing to 5.8 min.", "Our DFT code, HSE06 single point with band energies (11 atoms, 48 k-points, bands at 2 k-points): 16 s on 16 vCPUs (AMD EPYC).", "Our DFT code, r²SCAN single point with band energies, 2 runs (11 atoms, 144 k-points): 8 s (bands at 4 k-points) and 21 s (bands at 18 k-points) on 4 vCPUs.", "Our DFT code, r²SCAN DFPT Γ-point phonons, permittivity and Born charges with their ground state (11 atoms, 80 k-points, further k-points of its own for the field's response): 67 s on 16 vCPUs (Intel Xeon).", "pydefect, finite-size charge corrections, 16 runs: 2 to 5 s each on 4 vCPUs (AMD EPYC), summing to 41 s.", "Its runs, timed or not, include those on the perfect crystal, and any on an element, but not those behind its hull of competing phases."]}}